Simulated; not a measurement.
{"material": "amorphous Si₀.₈Sc₀.₂O₁.₉ on 4H-SiC", "family": "amorphous insulators on GaN and silicon carbide", "design": {"channel": "4H-SiC", "host": "Si", "guest": "Sc", "share": 0.2, "nitrogen": 0}, "what": "one periodic stack of amorphous Si₀.₈Sc₀.₂O₁.₉ and 4H-SiC(0001), with two interfaces", "formula": "Sc8C120H24O88Si152", "method": "Quenched from the melt with the learned potential PET-MAD, and partly relaxed in r²SCAN with the channel's inner planes held. The barriers use this stack's line-up, HSE06 edges for the channel, and dielectric-dependent PBE0 edges for the vibrating glass. The channel is two mirrored halves, whose backs are capped with hydrogen and face each other across a gap.", "check_against_measurements": {"summary": "Barriers for holes were compared with 18 photoemission values from three groups, mostly of simple oxides on GaN. A change of insulator within one group's values was 0.63 eV off, against 1.03 eV for predicting no change, but among the metal oxides alone it was hardly better than predicting no change. Barriers for electrons failed the same check (1.6 eV off, no better than no change), and oxynitrides, the interface's own dipole and the other properties are unchecked.", "properties": {"barrier for holes": {"bar": "missed, with an error in a change of 0.63 eV, where 0.5 was allowed and predicting no change gives 1.03", "least_change_taken_as_resolved": "0.65 eV"}}, "failed": {"barrier for electrons": "an error in a change of 1.63 eV, against a bar of 0.50 and 1.60 for predicting no change"}}, "known_limit": "Against 12 measured cases on GaN and SiC, ten of this method's conduction edges were within about 0.8 eV, as often high as low. MgO's was about 3 eV too low, and that of an oxide of Al and Ti 1.5 eV too high. So a change in the barrier for electrons between insulators was no better than predicting none.", "caveats": ["By our own rule, a cell is partly crystallised if its cations' strongest Bragg peak is over half a perfect crystal's. Glassy ones have 0.15 to 0.4 of it, and some lie between.", "The hybrid's gaps of these glasses can miss those of real films by about 2 eV either way. Silica's is 9.9 eV against a measured 8.9 (Afanas'ev and Stesmans, 2000), and MgO's barriers on GaN are 2.3 eV for holes and 0.1 for electrons, against a measured 1.2 and 2.8 (Supardan and colleagues, 2019)."], "against_photoemission": "This very pair wasn't compared. In the check's SiO₂ on 4H-SiC, the insulator's conduction edge over the channel's valence edge is 0.13 eV above one group's measured value, and the barrier for holes is 0.88 eV above one group's measured value. This design may miss by another amount.", "quench_ps": 13.8, "partly_crystallised": false, "strongest_bragg_peak_of_the_cations": 0.193, "barriers_ev": {"electrons": 2.519, "holes": 3.397}, "r2scan_gap_at_one_k_point_ev": 2.684, "largest_force_left_ev_angstrom": 0.079, "structure_from_learned_potential": {"lattice_angstrom": [[9.228, 5.328, 0.0], [-9.228, 5.328, 0.0], [0.0, 0.0, 48.356]], "sites_fractional": [["Si", 0.9987, 0.502, 0.5663], ["Si", 0.1625, 0.8357, 0.5677], ["Si", 0.9978, 0.0078, 0.5649], ["Si", 0.1734, 0.3401, 0.5668], ["Si", 0.3362, 0.6797, 0.5675], ["Si", 0.3334, 0.1721, 0.5672], ["Si", 0.5073, 0.5106, 0.5678], ["Si", 0.6654, 0.8386, 0.5673], ["Si", 0.5066, 0.0069, 0.5658], ["Si", 0.6648, 0.3333, 0.5665], ["Si", 0.8354, 0.6726, 0.5659], ["Si", 0.8312, 0.1715, 0.5665], ["C", 0.1651, 0.6707, 0.5542], ["C", 0.3334, 0.0033, 0.5557], ["C", 0.1687, 0.1718, 0.5533], ["C", 0.3383, 0.5094, 0.555], ["C", 0.5018, 0.8392, 0.5528], ["C", 0.5001, 0.339, 0.5546], ["C", 0.6697, 0.6734, 0.5539], ["C", 0.8306, 0.0046, 0.5534], ["C", 0.6684, 0.1724, 0.552], ["C", 0.8317, 0.5024, 0.5538], ["C", 0.0007, 0.84, 0.5533], ["C", 0.0033, 0.3362, 0.5545], ["Si", 0.1665, 0.6676, 0.515], ["Si", 0.333, 0.0003, 0.5153], ["Si", 0.1672, 0.1676, 0.5144], ["Si", 0.3345, 0.502, 0.5153], ["Si", 0.5004, 0.8342, 0.5145], ["Si", 0.4999, 0.3344, 0.515], ["Si", 0.6668, 0.6677, 0.5148], ["Si", 0.832, 0.0005, 0.5145], ["Si", 0.6671, 0.1674, 0.514], ["Si", 0.8328, 0.5001, 0.5147], ["Si", 0.0002, 0.8343, 0.5145], ["Si", 0.0006, 0.3336, 0.5149], ["C", 0.1667, 0.5, 0.5017], ["C", 0.3333, 0.8333, 0.5017], ["C", 0.1667, 1.0, 0.5017], ["C", 0.3333, 0.3333, 0.5017], ["C", 0.5, 0.6667, 0.5017], ["C", 0.5, 0.1667, 0.5017], ["C", 0.6667, 0.5, 0.5017], ["C", 0.8333, 0.8333, 0.5017], ["C", 0.6667, 1.0, 0.5017], ["C", 0.8333, 0.3333, 0.5017], ["C", 0.0, 0.6667, 0.5017], ["C", 0.0, 0.1667, 0.5017], ["Si", 0.1667, 0.5, 0.4626], ["Si", 0.3333, 0.8333, 0.4626], ["Si", 0.1667, 1.0, 0.4626], ["Si", 0.3333, 0.3333, 0.4626], ["Si", 0.5, 0.6667, 0.4626], ["Si", 0.5, 0.1667, 0.4626], ["Si", 0.6667, 0.5, 0.4626], ["Si", 0.8333, 0.8333, 0.4626], ["Si", 0.6667, 1.0, 0.4626], ["Si", 0.8333, 0.3333, 0.4626], ["Si", 0.0, 0.6667, 0.4626], ["Si", 0.0, 0.1667, 0.4626], ["C", 0.1667, 0.6667, 0.4495], ["C", 0.3333, 0.0, 0.4495], ["C", 0.1667, 0.1667, 0.4495], ["C", 0.3333, 0.5, 0.4495], ["C", 0.5, 0.8333, 0.4495], ["C", 0.5, 0.3333, 0.4495], ["C", 0.6667, 0.6667, 0.4495], ["C", 0.8333, 0.0, 0.4495], ["C", 0.6667, 0.1667, 0.4495], ["C", 0.8333, 0.5, 0.4495], ["C", 0.0, 0.8333, 0.4495], ["C", 0.0, 0.3333, 0.4495], ["Si", 0.1667, 0.6667, 0.4105], ["Si", 0.3333, 0.0, 0.4105], ["Si", 0.1667, 0.1667, 0.4105], ["Si", 0.3333, 0.5, 0.4105], ["Si", 0.5, 0.8333, 0.4105], ["Si", 0.5, 0.3333, 0.4105], ["Si", 0.6667, 0.6667, 0.4105], ["Si", 0.8333, 0.0, 0.4105], ["Si", 0.6667, 0.1667, 0.4105], ["Si", 0.8333, 0.5, 0.4105], ["Si", 0.0, 0.8333, 0.4105], ["Si", 0.0, 0.3333, 0.4105], ["C", 1.0, 0.5, 0.3976], ["C", 0.1667, 0.8333, 0.3976], ["C", 0.0, 0.0, 0.3976], ["C", 0.1667, 0.3333, 0.3976], ["C", 0.3333, 0.6667, 0.3976], ["C", 0.3333, 0.1667, 0.3976], ["C", 0.5, 0.5, 0.3976], ["C", 0.6667, 0.8333, 0.3976], ["C", 0.5, 1.0, 0.3976], ["C", 0.6667, 0.3333, 0.3976], ["C", 0.8333, 0.6667, 0.3976], ["C", 0.8333, 0.1667, 0.3976], ["Si", 1.0, 0.5, 0.3584], ["Si", 0.1667, 0.8333, 0.3584], ["Si", 0.0, 0.0, 0.3584], ["Si", 0.1667, 0.3333, 0.3584], ["Si", 0.3333, 0.6667, 0.3584], ["Si", 0.3333, 0.1667, 0.3584], ["Si", 0.5, 0.5, 0.3584], ["Si", 0.6667, 0.8333, 0.3584], ["Si", 0.5, 1.0, 0.3584], ["Si", 0.6667, 0.3333, 0.3584], ["Si", 0.8333, 0.6667, 0.3584], ["Si", 0.8333, 0.1667, 0.3584], ["C", 0.1667, 0.6667, 0.3454], ["C", 0.3333, 0.0, 0.3454], ["C", 0.1667, 0.1667, 0.3454], ["C", 0.3333, 0.5, 0.3454], ["C", 0.5, 0.8333, 0.3454], ["C", 0.5, 0.3333, 0.3454], ["C", 0.6667, 0.6667, 0.3454], ["C", 0.8333, 0.0, 0.3454], ["C", 0.6667, 0.1667, 0.3454], ["C", 0.8333, 0.5, 0.3454], ["C", 0.0, 0.8333, 0.3454], ["C", 0.0, 0.3333, 0.3454], ["H", 0.1667, 0.6667, 0.3233], ["H", 0.3333, 0.0, 0.3233], ["H", 0.1667, 0.1667, 0.3233], ["H", 0.3333, 0.5, 0.3233], ["H", 0.5, 0.8333, 0.3233], ["H", 0.5, 0.3333, 0.3233], ["H", 0.6667, 0.6667, 0.3233], ["H", 0.8333, 0.0, 0.3233], ["H", 0.6667, 0.1667, 0.3233], ["H", 0.8333, 0.5, 0.3233], ["H", 0.0, 0.8333, 0.3233], ["H", 0.0, 0.3333, 0.3233], ["Si", 0.0007, 0.5011, 0.0006], ["Si", 0.1681, 0.8371, 0.0002], ["Si", 0.0037, 0.0018, 0.9999], ["Si", 0.1674, 0.3381, 0.001], ["Si", 0.3362, 0.6715, 0.0031], ["Si", 0.3312, 0.1633, 0.9985], ["Si", 0.4953, 0.5004, 0.0002], ["Si", 0.6663, 0.8288, 0.9991], ["Si", 0.5016, 0.9999, 0.999], ["Si", 0.6727, 0.3344, 0.9984], ["Si", 0.8351, 0.6727, 0.9993], ["Si", 0.8343, 0.168, 0.0006], ["C", 0.1665, 0.6694, 0.0128], ["C", 0.3351, 0.0013, 0.0131], ["C", 0.1685, 0.1702, 0.0126], ["C", 0.3329, 0.502, 0.0149], ["C", 0.5047, 0.8359, 0.0135], ["C", 0.5011, 0.3327, 0.0101], ["C", 0.6654, 0.6642, 0.013], ["C", 0.8339, 0.9989, 0.0115], ["C", 0.6672, 0.1675, 0.0129], ["C", 0.8343, 0.5039, 0.0124], ["C", 0.0013, 0.8353, 0.0135], ["C", 0.0005, 0.3346, 0.0139], ["Si", 0.1661, 0.6672, 0.0523], ["Si", 0.3337, 0.0005, 0.0519], ["Si", 0.1671, 0.1671, 0.0519], ["Si", 0.3333, 0.5002, 0.053], ["Si", 0.5016, 0.8342, 0.0523], ["Si", 0.5003, 0.3328, 0.0511], ["Si", 0.6663, 0.6661, 0.052], ["Si", 0.8333, 0.9996, 0.0516], ["Si", 0.6664, 0.1669, 0.0518], ["Si", 0.8331, 0.5007, 0.0517], ["Si", 0.0002, 0.8336, 0.0522], ["Si", 0.0, 0.3335, 0.0525], ["C", 0.1667, 0.5, 0.065], ["C", 0.3333, 0.8333, 0.065], ["C", 0.1667, 1.0, 0.065], ["C", 0.3333, 0.3333, 0.065], ["C", 0.5, 0.6667, 0.065], ["C", 0.5, 0.1667, 0.065], ["C", 0.6667, 0.5, 0.065], ["C", 0.8333, 0.8333, 0.065], ["C", 0.6667, 1.0, 0.065], ["C", 0.8333, 0.3333, 0.065], ["C", 0.0, 0.6667, 0.065], ["C", 0.0, 0.1667, 0.065], ["Si", 0.1667, 0.5, 0.1041], ["Si", 0.3333, 0.8333, 0.1041], ["Si", 0.1667, 1.0, 0.1041], ["Si", 0.3333, 0.3333, 0.1041], ["Si", 0.5, 0.6667, 0.1041], ["Si", 0.5, 0.1667, 0.1041], ["Si", 0.6667, 0.5, 0.1041], ["Si", 0.8333, 0.8333, 0.1041], ["Si", 0.6667, 1.0, 0.1041], ["Si", 0.8333, 0.3333, 0.1041], ["Si", 0.0, 0.6667, 0.1041], ["Si", 0.0, 0.1667, 0.1041], ["C", 0.1667, 0.6667, 0.1172], ["C", 0.3333, 0.0, 0.1172], ["C", 0.1667, 0.1667, 0.1172], ["C", 0.3333, 0.5, 0.1172], ["C", 0.5, 0.8333, 0.1172], ["C", 0.5, 0.3333, 0.1172], ["C", 0.6667, 0.6667, 0.1172], ["C", 0.8333, 0.0, 0.1172], ["C", 0.6667, 0.1667, 0.1172], ["C", 0.8333, 0.5, 0.1172], ["C", 0.0, 0.8333, 0.1172], ["C", 0.0, 0.3333, 0.1172], ["Si", 0.1667, 0.6667, 0.1562], ["Si", 0.3333, 0.0, 0.1562], ["Si", 0.1667, 0.1667, 0.1562], ["Si", 0.3333, 0.5, 0.1562], ["Si", 0.5, 0.8333, 0.1562], ["Si", 0.5, 0.3333, 0.1562], ["Si", 0.6667, 0.6667, 0.1562], ["Si", 0.8333, 0.0, 0.1562], ["Si", 0.6667, 0.1667, 0.1562], ["Si", 0.8333, 0.5, 0.1562], ["Si", 0.0, 0.8333, 0.1562], ["Si", 0.0, 0.3333, 0.1562], ["C", 1.0, 0.5, 0.1691], ["C", 0.1667, 0.8333, 0.1691], ["C", 0.0, 0.0, 0.1691], ["C", 0.1667, 0.3333, 0.1691], ["C", 0.3333, 0.6667, 0.1691], ["C", 0.3333, 0.1667, 0.1691], ["C", 0.5, 0.5, 0.1691], ["C", 0.6667, 0.8333, 0.1691], ["C", 0.5, 1.0, 0.1691], ["C", 0.6667, 0.3333, 0.1691], ["C", 0.8333, 0.6667, 0.1691], ["C", 0.8333, 0.1667, 0.1691], ["Si", 1.0, 0.5, 0.2083], ["Si", 0.1667, 0.8333, 0.2083], ["Si", 0.0, 0.0, 0.2083], ["Si", 0.1667, 0.3333, 0.2083], ["Si", 0.3333, 0.6667, 0.2083], ["Si", 0.3333, 0.1667, 0.2083], ["Si", 0.5, 0.5, 0.2083], ["Si", 0.6667, 0.8333, 0.2083], ["Si", 0.5, 1.0, 0.2083], ["Si", 0.6667, 0.3333, 0.2083], ["Si", 0.8333, 0.6667, 0.2083], ["Si", 0.8333, 0.1667, 0.2083], ["C", 0.1667, 0.6667, 0.2213], ["C", 0.3333, 0.0, 0.2213], ["C", 0.1667, 0.1667, 0.2213], ["C", 0.3333, 0.5, 0.2213], ["C", 0.5, 0.8333, 0.2213], ["C", 0.5, 0.3333, 0.2213], ["C", 0.6667, 0.6667, 0.2213], ["C", 0.8333, 0.0, 0.2213], ["C", 0.6667, 0.1667, 0.2213], ["C", 0.8333, 0.5, 0.2213], ["C", 0.0, 0.8333, 0.2213], ["C", 0.0, 0.3333, 0.2213], ["H", 0.1667, 0.6667, 0.2434], ["H", 0.3333, 0.0, 0.2434], ["H", 0.1667, 0.1667, 0.2434], ["H", 0.3333, 0.5, 0.2434], ["H", 0.5, 0.8333, 0.2434], ["H", 0.5, 0.3333, 0.2434], ["H", 0.6667, 0.6667, 0.2434], ["H", 0.8333, 0.0, 0.2434], ["H", 0.6667, 0.1667, 0.2434], ["H", 0.8333, 0.5, 0.2434], ["H", 0.0, 0.8333, 0.2434], ["H", 0.0, 0.3333, 0.2434], ["Si", 0.7705, 0.7333, 0.8085], ["O", 0.6365, 0.6858, 0.7858], ["Si", 0.0707, 0.6515, 0.8621], ["O", 0.3391, 0.5939, 0.8703], ["O", 0.3357, 0.358, 0.7063], ["O", 0.6046, 0.0974, 0.645], ["Si", 0.34, 0.1987, 0.7079], ["Si", 0.4674, 0.5319, 0.7834], ["O", 0.6986, 0.279, 0.7233], ["O", 0.4972, 0.9858, 0.9662], ["O", 0.8799, 0.3315, 0.9216], ["O", 0.3807, 0.3837, 0.6431], ["O", 0.9766, 0.0463, 0.7855], ["O", 0.317, 0.5648, 0.9248], ["O", 0.113, 0.061, 0.8316], ["Si", 0.7899, 0.1289, 0.8546], ["O", 0.7692, 0.4905, 0.6911], ["O", 0.6903, 0.3532, 0.8323], ["Si", 0.9706, 0.4815, 0.6327], ["O", 0.9342, 0.2354, 0.7391], ["O", 0.6547, 0.5962, 0.927], ["Si", 0.8053, 0.4537, 0.7236], ["O", 0.9726, 0.4916, 0.7264], ["O", 0.6352, 0.0976, 0.8414], ["O", 0.6666, 0.806, 0.9656], ["O", 0.8177, 0.8693, 0.9202], ["O", 0.7523, 0.1296, 0.6908], ["Si", 0.6884, 0.1926, 0.6173], ["Si", 0.9635, 0.0417, 0.8196], ["Si", 0.1599, 0.9915, 0.952], ["O", 0.2829, 0.3283, 0.844], ["Sc", 0.7348, 0.1139, 0.7328], ["O", 0.8964, 0.7727, 0.784], ["O", 0.6537, 0.3072, 0.6001], ["Si", 0.852, 0.3354, 0.9536], ["Si", 0.5762, 0.7653, 0.7028], ["O", 0.3478, 0.7135, 0.6003], ["O", 0.9909, 0.027, 0.5981], ["Si", 0.7023, 0.8665, 0.8966], ["O", 0.7735, 0.0012, 0.875], ["O", 0.9775, 0.8746, 0.6396], ["O", 0.3267, 0.1836, 0.6016], ["O", 0.9274, 0.7766, 0.6901], ["Sc", 0.2504, 0.4728, 0.6661], ["Si", 0.7675, 0.6385, 0.6818], ["O", 0.8167, 0.1797, 0.6002], ["O", 0.9569, 0.8968, 0.7388], ["O", 0.9072, 0.1477, 0.8303], ["O", 0.5742, 0.867, 0.9133], ["O", 0.4518, 0.6422, 0.6449], ["O", 0.9882, 0.4832, 0.9669], ["O", 0.1886, 0.988, 0.7749], ["O", 0.6672, 0.6745, 0.7038], ["O", 0.1352, 0.8271, 0.6017], ["Sc", 0.5098, 0.8452, 0.6239], ["O", 0.4044, 0.6293, 0.7027], ["O", 0.6348, 0.8717, 0.7292], ["O", 0.0425, 0.5517, 0.8899], ["O", 0.1972, 0.34, 0.6007], ["Si", 0.9845, 0.0243, 0.6311], ["O", 0.972, 0.6312, 0.6422], ["O", 0.1371, 0.9709, 0.9195], ["Sc", 0.3907, 0.1714, 0.7786], ["O", 0.3563, 0.9436, 0.9081], ["Si", 0.9872, 0.7539, 0.6205], ["Si", 0.7416, 0.5033, 0.8481], ["O", 0.123, 0.3573, 0.8951], ["O", 0.9874, 0.4958, 0.5995], ["O", 0.4803, 0.5579, 0.7483], ["Si", 0.594, 0.5552, 0.8955], ["O", 0.8382, 0.6986, 0.9657], ["O", 0.6427, 0.7107, 0.8806], ["O", 0.5368, 0.0245, 0.5991], ["O", 0.1367, 0.1602, 0.642], ["O", 0.1705, 0.0567, 0.7019], ["O", 0.8447, 0.1909, 0.9671], ["O", 0.3374, 0.6657, 0.9691], ["O", 0.8536, 0.0399, 0.6447], ["O", 0.4512, 0.3779, 0.7871], ["O", 0.902, 0.004, 0.6954], ["O", 0.3042, 0.1365, 0.9648], ["O", 0.1834, 0.369, 0.9671], ["Si", 0.5742, 0.1883, 0.8235], ["O", 0.663, 0.4756, 0.8777], ["Si", 0.9819, 0.3813, 0.8943], ["O", 0.4214, 0.4365, 0.8977], ["O", 0.4629, 0.5033, 0.9668], ["Si", 0.3498, 0.4904, 0.7257], ["Sc", 0.4184, 0.8504, 0.9343], ["O", 0.114, 0.4882, 0.6442], ["Si", 0.2305, 0.9577, 0.8932], ["O", 0.4044, 0.161, 0.8281], ["Sc", 0.649, 0.2432, 0.6764], ["Si", 0.2732, 0.174, 0.8458], ["Si", 0.048, 0.3888, 0.7249], ["Si", 0.5231, 0.548, 0.6347], ["O", 0.813, 0.3397, 0.6413], ["O", 0.1429, 0.6057, 0.8381], ["O", 0.2045, 0.4618, 0.7416], ["O", 0.6951, 0.5932, 0.8272], ["Si", 0.0017, 0.938, 0.7055], ["O", 0.4523, 0.2072, 0.6845], ["O", 0.911, 0.61, 0.8507], ["O", 0.8292, 0.8778, 0.8262], ["O", 0.5309, 0.5234, 0.6018], ["O", 0.6557, 0.8376, 0.601], ["O", 0.3892, 0.1895, 0.7382], ["Si", 0.0248, 0.9365, 0.7716], ["Sc", 0.2583, 0.5071, 0.8348], ["Si", 0.3246, 0.5162, 0.9558], ["O", 0.5637, 0.1548, 0.7907], ["O", 0.6287, 0.8632, 0.6745], ["Si", 0.7482, 0.7461, 0.9443], ["O", 0.0974, 0.3829, 0.6939], ["O", 0.6738, 0.5956, 0.6528], ["Si", 0.7877, 0.0169, 0.6754], ["O", 0.8488, 0.6824, 0.5997], ["O", 0.0231, 0.9987, 0.9663], ["O", 0.2757, 0.1044, 0.8755], ["O", 0.7675, 0.5495, 0.7433], ["O", 0.8715, 0.2844, 0.87], ["Sc", 0.7331, 0.7064, 0.7478], ["O", 0.3636, 0.5714, 0.7992], ["Si", 0.2644, 0.2648, 0.6206], ["O", 0.1409, 0.8185, 0.8728], ["O", 0.1682, 0.8528, 0.9661], ["O", 0.7052, 0.3355, 0.9647], ["Si", 0.297, 0.4818, 0.8947]]}, "structure_after_r2scan": {"lattice_angstrom": [[9.228, 5.328, 0.0], [-9.228, 5.328, 0.0], [0.0, 0.0, 48.356]], "sites_fractional": [["Si", 0.9969, 0.4965, 0.5664], ["Si", 0.1603, 0.8296, 0.5677], ["Si", 0.9966, 0.0023, 0.5649], ["Si", 0.1721, 0.335, 0.5669], ["Si", 0.3345, 0.6743, 0.5674], ["Si", 0.3318, 0.1665, 0.5668], ["Si", 0.5058, 0.5046, 0.5675], ["Si", 0.6645, 0.8335, 0.5669], ["Si", 0.5045, 0.0017, 0.5653], ["Si", 0.663, 0.3274, 0.5667], ["Si", 0.8337, 0.6679, 0.5658], ["Si", 0.8304, 0.1661, 0.5661], ["C", 0.1634, 0.6655, 0.5543], ["C", 0.3314, 0.9981, 0.5555], ["C", 0.167, 0.1672, 0.5533], ["C", 0.3369, 0.5047, 0.5552], ["C", 0.5004, 0.8344, 0.5527], ["C", 0.499, 0.334, 0.5546], ["C", 0.668, 0.6684, 0.5538], ["C", 0.8303, 0.0001, 0.5533], ["C", 0.6673, 0.1678, 0.5519], ["C", 0.8303, 0.4979, 0.5541], ["C", 0.9995, 0.8356, 0.5533], ["C", 0.0023, 0.3321, 0.5545], ["Si", 0.1662, 0.6666, 0.515], ["Si", 0.3325, 0.9992, 0.5152], ["Si", 0.1669, 0.1669, 0.5144], ["Si", 0.3343, 0.5012, 0.5153], ["Si", 0.5003, 0.8335, 0.5144], ["Si", 0.4999, 0.3336, 0.515], ["Si", 0.6667, 0.667, 0.5147], ["Si", 0.832, 0.9998, 0.5145], ["Si", 0.667, 0.1668, 0.5139], ["Si", 0.8323, 0.4992, 0.5148], ["Si", 0.0, 0.8336, 0.5145], ["Si", 0.0006, 0.3329, 0.5149], ["C", 0.1667, 0.5, 0.5017], ["C", 0.3333, 0.8333, 0.5017], ["C", 0.1667, 1.0, 0.5017], ["C", 0.3333, 0.3333, 0.5017], ["C", 0.5, 0.6667, 0.5017], ["C", 0.5, 0.1667, 0.5017], ["C", 0.6667, 0.5, 0.5017], ["C", 0.8333, 0.8333, 0.5017], ["C", 0.6667, 1.0, 0.5017], ["C", 0.8333, 0.3333, 0.5017], ["C", 0.0, 0.6667, 0.5017], ["C", 0.0, 0.1667, 0.5017], ["Si", 0.1667, 0.5, 0.4626], ["Si", 0.3333, 0.8333, 0.4626], ["Si", 0.1667, 1.0, 0.4626], ["Si", 0.3333, 0.3333, 0.4626], ["Si", 0.5, 0.6667, 0.4626], ["Si", 0.5, 0.1667, 0.4626], ["Si", 0.6667, 0.5, 0.4626], ["Si", 0.8333, 0.8333, 0.4626], ["Si", 0.6667, 1.0, 0.4626], ["Si", 0.8333, 0.3333, 0.4626], ["Si", 0.0, 0.6667, 0.4626], ["Si", 0.0, 0.1667, 0.4626], ["C", 0.1667, 0.6667, 0.4495], ["C", 0.3333, 0.0, 0.4495], ["C", 0.1667, 0.1667, 0.4495], ["C", 0.3333, 0.5, 0.4495], ["C", 0.5, 0.8333, 0.4495], ["C", 0.5, 0.3333, 0.4495], ["C", 0.6667, 0.6667, 0.4495], ["C", 0.8333, 0.0, 0.4495], ["C", 0.6667, 0.1667, 0.4495], ["C", 0.8333, 0.5, 0.4495], ["C", 0.0, 0.8333, 0.4495], ["C", 0.0, 0.3333, 0.4495], ["Si", 0.1667, 0.6667, 0.4105], ["Si", 0.3333, 0.0, 0.4105], ["Si", 0.1667, 0.1667, 0.4105], ["Si", 0.3333, 0.5, 0.4105], ["Si", 0.5, 0.8333, 0.4105], ["Si", 0.5, 0.3333, 0.4105], ["Si", 0.6667, 0.6667, 0.4105], ["Si", 0.8333, 0.0, 0.4105], ["Si", 0.6667, 0.1667, 0.4105], ["Si", 0.8333, 0.5, 0.4105], ["Si", 0.0, 0.8333, 0.4105], ["Si", 0.0, 0.3333, 0.4105], ["C", 1.0, 0.5, 0.3976], ["C", 0.1667, 0.8333, 0.3976], ["C", 0.0, 0.0, 0.3976], ["C", 0.1667, 0.3333, 0.3976], ["C", 0.3333, 0.6667, 0.3976], ["C", 0.3333, 0.1667, 0.3976], ["C", 0.5, 0.5, 0.3976], ["C", 0.6667, 0.8333, 0.3976], ["C", 0.5, 1.0, 0.3976], ["C", 0.6667, 0.3333, 0.3976], ["C", 0.8333, 0.6667, 0.3976], ["C", 0.8333, 0.1667, 0.3976], ["Si", 1.0, 0.5, 0.3584], ["Si", 0.1667, 0.8333, 0.3584], ["Si", 0.0, 0.0, 0.3584], ["Si", 0.1667, 0.3333, 0.3584], ["Si", 0.3333, 0.6667, 0.3584], ["Si", 0.3333, 0.1667, 0.3584], ["Si", 0.5, 0.5, 0.3584], ["Si", 0.6667, 0.8333, 0.3584], ["Si", 0.5, 1.0, 0.3584], ["Si", 0.6667, 0.3333, 0.3584], ["Si", 0.8333, 0.6667, 0.3584], ["Si", 0.8333, 0.1667, 0.3584], ["C", 0.1667, 0.6667, 0.3454], ["C", 0.3333, 0.0, 0.3454], ["C", 0.1667, 0.1667, 0.3454], ["C", 0.3333, 0.5, 0.3454], ["C", 0.5, 0.8333, 0.3454], ["C", 0.5, 0.3333, 0.3454], ["C", 0.6667, 0.6667, 0.3454], ["C", 0.8333, 0.0, 0.3454], ["C", 0.6667, 0.1667, 0.3454], ["C", 0.8333, 0.5, 0.3454], ["C", 0.0, 0.8333, 0.3454], ["C", 0.0, 0.3333, 0.3454], ["H", 0.1667, 0.6667, 0.3233], ["H", 0.3333, 0.0, 0.3233], ["H", 0.1667, 0.1667, 0.3233], ["H", 0.3333, 0.5, 0.3233], ["H", 0.5, 0.8333, 0.3233], ["H", 0.5, 0.3333, 0.3233], ["H", 0.6667, 0.6667, 0.3233], ["H", 0.8333, 0.0, 0.3233], ["H", 0.6667, 0.1667, 0.3233], ["H", 0.8333, 0.5, 0.3233], ["H", 0.0, 0.8333, 0.3233], ["H", 0.0, 0.3333, 0.3233], ["Si", 0.9988, 0.4973, 0.0004], ["Si", 0.1663, 0.8337, 0.0005], ["Si", 0.0017, 0.9984, 0.9999], ["Si", 0.1655, 0.3345, 0.0013], ["Si", 0.3345, 0.6684, 0.0028], ["Si", 0.329, 0.1599, 0.9983], ["Si", 0.4942, 0.4973, 0.0005], ["Si", 0.6652, 0.8253, 0.9992], ["Si", 0.5001, 0.9969, 0.9991], ["Si", 0.6712, 0.3311, 0.9984], ["Si", 0.8337, 0.6685, 0.9999], ["Si", 0.8328, 0.1647, 0.0008], ["C", 0.1651, 0.6661, 0.0126], ["C", 0.334, 0.9988, 0.013], ["C", 0.1669, 0.1672, 0.0126], ["C", 0.3316, 0.4996, 0.0149], ["C", 0.5031, 0.8327, 0.0132], ["C", 0.4996, 0.3296, 0.0099], ["C", 0.6642, 0.6613, 0.0132], ["C", 0.8324, 0.9961, 0.0115], ["C", 0.6656, 0.1645, 0.013], ["C", 0.8331, 0.5007, 0.0124], ["C", 0.9997, 0.8323, 0.0136], ["C", 0.9992, 0.3318, 0.014], ["Si", 0.1658, 0.6666, 0.0521], ["Si", 0.3337, 0.0002, 0.0518], ["Si", 0.1667, 0.1666, 0.0518], ["Si", 0.3331, 0.4999, 0.0529], ["Si", 0.5013, 0.8336, 0.0521], ["Si", 0.5001, 0.3321, 0.051], ["Si", 0.666, 0.6655, 0.052], ["Si", 0.833, 0.999, 0.0515], ["Si", 0.666, 0.1663, 0.0518], ["Si", 0.833, 0.5001, 0.0517], ["Si", 1.0, 0.8331, 0.0522], ["Si", 0.9999, 0.3331, 0.0524], ["C", 0.1667, 0.5, 0.065], ["C", 0.3333, 0.8333, 0.065], ["C", 0.1667, 1.0, 0.065], ["C", 0.3333, 0.3333, 0.065], ["C", 0.5, 0.6667, 0.065], ["C", 0.5, 0.1667, 0.065], ["C", 0.6667, 0.5, 0.065], ["C", 0.8333, 0.8333, 0.065], ["C", 0.6667, 1.0, 0.065], ["C", 0.8333, 0.3333, 0.065], ["C", 0.0, 0.6667, 0.065], ["C", 0.0, 0.1667, 0.065], ["Si", 0.1667, 0.5, 0.1041], ["Si", 0.3333, 0.8333, 0.1041], ["Si", 0.1667, 1.0, 0.1041], ["Si", 0.3333, 0.3333, 0.1041], ["Si", 0.5, 0.6667, 0.1041], ["Si", 0.5, 0.1667, 0.1041], ["Si", 0.6667, 0.5, 0.1041], ["Si", 0.8333, 0.8333, 0.1041], ["Si", 0.6667, 1.0, 0.1041], ["Si", 0.8333, 0.3333, 0.1041], ["Si", 0.0, 0.6667, 0.1041], ["Si", 0.0, 0.1667, 0.1041], ["C", 0.1667, 0.6667, 0.1172], ["C", 0.3333, 0.0, 0.1172], ["C", 0.1667, 0.1667, 0.1172], ["C", 0.3333, 0.5, 0.1172], ["C", 0.5, 0.8333, 0.1172], ["C", 0.5, 0.3333, 0.1172], ["C", 0.6667, 0.6667, 0.1172], ["C", 0.8333, 0.0, 0.1172], ["C", 0.6667, 0.1667, 0.1172], ["C", 0.8333, 0.5, 0.1172], ["C", 0.0, 0.8333, 0.1172], ["C", 0.0, 0.3333, 0.1172], ["Si", 0.1667, 0.6667, 0.1562], ["Si", 0.3333, 0.0, 0.1562], ["Si", 0.1667, 0.1667, 0.1562], ["Si", 0.3333, 0.5, 0.1562], ["Si", 0.5, 0.8333, 0.1562], ["Si", 0.5, 0.3333, 0.1562], ["Si", 0.6667, 0.6667, 0.1562], ["Si", 0.8333, 0.0, 0.1562], ["Si", 0.6667, 0.1667, 0.1562], ["Si", 0.8333, 0.5, 0.1562], ["Si", 0.0, 0.8333, 0.1562], ["Si", 0.0, 0.3333, 0.1562], ["C", 1.0, 0.5, 0.1691], ["C", 0.1667, 0.8333, 0.1691], ["C", 0.0, 0.0, 0.1691], ["C", 0.1667, 0.3333, 0.1691], ["C", 0.3333, 0.6667, 0.1691], ["C", 0.3333, 0.1667, 0.1691], ["C", 0.5, 0.5, 0.1691], ["C", 0.6667, 0.8333, 0.1691], ["C", 0.5, 1.0, 0.1691], ["C", 0.6667, 0.3333, 0.1691], ["C", 0.8333, 0.6667, 0.1691], ["C", 0.8333, 0.1667, 0.1691], ["Si", 1.0, 0.5, 0.2083], ["Si", 0.1667, 0.8333, 0.2083], ["Si", 0.0, 0.0, 0.2083], ["Si", 0.1667, 0.3333, 0.2083], ["Si", 0.3333, 0.6667, 0.2083], ["Si", 0.3333, 0.1667, 0.2083], ["Si", 0.5, 0.5, 0.2083], ["Si", 0.6667, 0.8333, 0.2083], ["Si", 0.5, 1.0, 0.2083], ["Si", 0.6667, 0.3333, 0.2083], ["Si", 0.8333, 0.6667, 0.2083], ["Si", 0.8333, 0.1667, 0.2083], ["C", 0.1667, 0.6667, 0.2213], ["C", 0.3333, 0.0, 0.2213], ["C", 0.1667, 0.1667, 0.2213], ["C", 0.3333, 0.5, 0.2213], ["C", 0.5, 0.8333, 0.2213], ["C", 0.5, 0.3333, 0.2213], ["C", 0.6667, 0.6667, 0.2213], ["C", 0.8333, 0.0, 0.2213], ["C", 0.6667, 0.1667, 0.2213], ["C", 0.8333, 0.5, 0.2213], ["C", 0.0, 0.8333, 0.2213], ["C", 0.0, 0.3333, 0.2213], ["H", 0.1667, 0.6667, 0.2434], ["H", 0.3333, 0.0, 0.2434], ["H", 0.1667, 0.1667, 0.2434], ["H", 0.3333, 0.5, 0.2434], ["H", 0.5, 0.8333, 0.2434], ["H", 0.5, 0.3333, 0.2434], ["H", 0.6667, 0.6667, 0.2434], ["H", 0.8333, 0.0, 0.2434], ["H", 0.6667, 0.1667, 0.2434], ["H", 0.8333, 0.5, 0.2434], ["H", 0.0, 0.8333, 0.2434], ["H", 0.0, 0.3333, 0.2434], ["Si", 0.7583, 0.698, 0.809], ["O", 0.6261, 0.6444, 0.7858], ["Si", 0.065, 0.6276, 0.8618], ["O", 0.3319, 0.5641, 0.8697], ["O", 0.3367, 0.3102, 0.7094], ["O", 0.6053, 0.0734, 0.6443], ["Si", 0.3385, 0.1523, 0.7088], ["Si", 0.4561, 0.4936, 0.7829], ["O", 0.699, 0.2462, 0.7231], ["O", 0.4959, 0.9819, 0.9662], ["O", 0.8745, 0.3174, 0.9215], ["O", 0.3781, 0.3689, 0.6428], ["O", 0.9635, 0.0089, 0.7849], ["O", 0.3149, 0.5497, 0.9244], ["O", 0.0994, 0.0295, 0.8312], ["Si", 0.7842, 0.1024, 0.8547], ["O", 0.7649, 0.4566, 0.6906], ["O", 0.676, 0.3214, 0.8343], ["Si", 0.9594, 0.466, 0.6326], ["O", 0.9313, 0.1977, 0.7374], ["O", 0.6488, 0.5799, 0.928], ["Si", 0.8065, 0.42, 0.7227], ["O", 0.9731, 0.4545, 0.7236], ["O", 0.6264, 0.0682, 0.8427], ["O", 0.6643, 0.7982, 0.9655], ["O", 0.8134, 0.8503, 0.9201], ["O", 0.7434, 0.0906, 0.6912], ["Si", 0.6823, 0.1757, 0.6166], ["Si", 0.95, 0.0089, 0.819], ["Si", 0.1557, 0.9838, 0.9522], ["O", 0.2703, 0.2977, 0.8429], ["Sc", 0.7296, 0.0787, 0.7331], ["O", 0.8851, 0.7364, 0.7846], ["O", 0.6494, 0.2946, 0.6002], ["Si", 0.8487, 0.3283, 0.9536], ["Si", 0.5738, 0.7265, 0.7031], ["O", 0.3449, 0.7061, 0.6002], ["O", 0.9892, 0.0151, 0.5984], ["Si", 0.6964, 0.8436, 0.8967], ["O", 0.7717, 0.9758, 0.8747], ["O", 0.9795, 0.8632, 0.6402], ["O", 0.3234, 0.1723, 0.6012], ["O", 0.9248, 0.7415, 0.69], ["Sc", 0.2454, 0.4576, 0.6641], ["Si", 0.7647, 0.6053, 0.6814], ["O", 0.8142, 0.1681, 0.5999], ["O", 0.9497, 0.8573, 0.7389], ["O", 0.8942, 0.1166, 0.8291], ["O", 0.5699, 0.8489, 0.9129], ["O", 0.4481, 0.6267, 0.6439], ["O", 0.985, 0.4766, 0.9666], ["O", 0.1772, 0.9507, 0.7759], ["O", 0.6661, 0.6374, 0.7045], ["O", 0.1306, 0.8144, 0.6017], ["Sc", 0.5088, 0.8349, 0.6234], ["O", 0.403, 0.5867, 0.7016], ["O", 0.6299, 0.8332, 0.7294], ["O", 0.0408, 0.5278, 0.8893], ["O", 0.1957, 0.3313, 0.601], ["Si", 0.9835, 0.0106, 0.6312], ["O", 0.9581, 0.6144, 0.6418], ["O", 0.1306, 0.9557, 0.9198], ["Sc", 0.3825, 0.1306, 0.7788], ["O", 0.3449, 0.9198, 0.9081], ["Si", 0.9826, 0.7419, 0.6203], ["Si", 0.7323, 0.4737, 0.8495], ["O", 0.1185, 0.3337, 0.8963], ["O", 0.9829, 0.4841, 0.5997], ["O", 0.4756, 0.5235, 0.7479], ["Si", 0.5888, 0.5336, 0.8967], ["O", 0.8346, 0.6887, 0.9662], ["O", 0.6354, 0.6868, 0.881], ["O", 0.5337, 0.0157, 0.5988], ["O", 0.1343, 0.149, 0.6419], ["O", 0.1678, 0.0145, 0.7025], ["O", 0.8423, 0.1852, 0.9673], ["O", 0.335, 0.6597, 0.9684], ["O", 0.8498, 0.0186, 0.6453], ["O", 0.4368, 0.3373, 0.7854], ["O", 0.9019, 0.9707, 0.6956], ["O", 0.2994, 0.1302, 0.9646], ["O", 0.181, 0.3635, 0.9673], ["Si", 0.5628, 0.157, 0.825], ["O", 0.6591, 0.4529, 0.8795], ["Si", 0.9776, 0.3577, 0.8946], ["O", 0.4162, 0.4138, 0.8985], ["O", 0.4612, 0.4987, 0.967], ["Si", 0.3459, 0.4481, 0.7251], ["Sc", 0.4208, 0.8433, 0.9352], ["O", 0.1019, 0.477, 0.6458], ["Si", 0.2183, 0.9333, 0.8936], ["O", 0.3919, 0.128, 0.8285], ["Sc", 0.6473, 0.2108, 0.6766], ["Si", 0.2599, 0.1434, 0.8454], ["Si", 0.0471, 0.3502, 0.7232], ["Si", 0.5206, 0.5327, 0.6343], ["O", 0.8046, 0.321, 0.6411], ["O", 0.1402, 0.5866, 0.8376], ["O", 0.2009, 0.4234, 0.7406], ["O", 0.6839, 0.5608, 0.8283], ["Si", 0.9982, 0.9008, 0.7057], ["O", 0.4484, 0.1649, 0.6845], ["O", 0.9027, 0.5779, 0.8506], ["O", 0.8149, 0.8453, 0.8256], ["O", 0.5298, 0.5123, 0.6016], ["O", 0.6546, 0.8299, 0.6005], ["O", 0.3887, 0.1289, 0.7382], ["Si", 0.0138, 0.8988, 0.7719], ["Sc", 0.2478, 0.4781, 0.8345], ["Si", 0.3222, 0.5085, 0.9559], ["O", 0.5571, 0.1238, 0.7923], ["O", 0.6301, 0.8265, 0.6752], ["Si", 0.7426, 0.7319, 0.945], ["O", 0.1044, 0.3446, 0.6927], ["O", 0.6675, 0.5711, 0.653], ["Si", 0.7852, 0.9823, 0.6761], ["O", 0.8446, 0.6771, 0.5996], ["O", 0.0194, 0.9923, 0.9662], ["O", 0.2632, 0.0779, 0.8752], ["O", 0.7725, 0.5157, 0.7433], ["O", 0.8701, 0.2584, 0.8699], ["Sc", 0.7273, 0.6654, 0.7482], ["O", 0.3522, 0.5332, 0.7986], ["Si", 0.2607, 0.2518, 0.6202], ["O", 0.1282, 0.7931, 0.8732], ["O", 0.1646, 0.8467, 0.9665], ["O", 0.7032, 0.3303, 0.9647], ["Si", 0.2921, 0.4595, 0.8953]]}, "definitions": "The barrier for holes is the channel's valence edge less the insulator's, and that for electrons is the insulator's conduction edge less the channel's. By our own rule, the glass's valence edge passes over one filled level for every 20 anions, which in oxides usually puts it 0.2 to 0.7 eV under the highest, and with nitrogen can put it further. Its conduction edge passes over up to as many empty levels that are spread over fewer than ten atoms.", "run_times": ["r²SCAN and HSE06 on the channel's crystal (8 atoms): 8 s on 16 vCPUs (Intel Xeon).", "melt, quench and vibrations of the glass with PET-MAD, 6 runs (116 atoms): 1,742 to 3,213 s each on 4 vCPUs (AMD EPYC, Intel Xeon).", "r²SCAN relaxation of the glass in the DFT code, 6 runs (116 atoms): 104 to 599 s each on 16 vCPUs (AMD EPYC, Intel Xeon).", "levels of the glass in the DFT code, once with HSE06 and twice with dielectric-dependent PBE0, 6 runs (116 atoms): 260 to 508 s each on 16 vCPUs (AMD EPYC, Intel Xeon).", "melt and quench of the insulator on the channel with PET-MAD, 10 runs (296 atoms): 792 to 1,860 s each on 16 vCPUs (AMD EPYC, Intel Xeon).", "r²SCAN relaxation of the stack in the DFT code, 10 runs (392 atoms): 234 to 524 s each on 16 vCPUs (AMD EPYC, Intel Xeon)."]}